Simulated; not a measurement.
{"formula": "AgTeSeCl", "space_group": "P2_1/c", "property": "electric field gradients and quadrupole couplings", "method": {"name": "r²SCAN+rVV10", "program": "dft", "known_error": "In our tests on 74 crystals, 83 quadrupole couplings of various elements lay typically 10% from the measured ones, and within 25% four times in five, though small ones can be far off."}, "notes": ["The gradients are for atoms at rest. Vzz is the tensor's principal value of largest size. A coupling is the size of eQVzz/h, for the isotope's tabulated quadrupole moment Q (Stone, IAEA, INDC(NDS)-0833, 2021).", "Spin–orbit coupling is left out, which can move the gradients at and beside Te. In our tests it moved some heavy elements' by next to nothing, and Bi's in Bi₂Se₃ by over half.", "The remaining notes are on the crystal's structure and ground state.", "r²SCAN+rVV10 puts Cu's and Ag's filled d levels too high, so such a compound's gap is typically 0.6 to 1.1 eV too narrow, and can close."], "structure": {"cell": {"a": 8.58, "b": 4.636, "c": 12.366, "beta": 118.49}, "sites": [["Ag", "4e", 0.1894, 0.1011, 0.2506], ["Te", "4e", 0.287, -0.0147, 0.6352], ["Se", "4e", 0.45, 0.7138, 0.356], ["Cl", "4e", 0.0987, 0.1715, 0.9002]], "relaxed_in": "r²SCAN+rVV10", "starting_structure": "a guess, made by putting other elements into another crystal's structure, and relaxing or resizing it with learned potentials"}, "values": {"sites": {"Ag": {"Vzz_1e21_V_per_m2": 2.71, "asymmetry": 0.73}, "Te": {"Vzz_1e21_V_per_m2": -87.5, "asymmetry": 0.4}, "Se": {"Vzz_1e21_V_per_m2": -36.0, "asymmetry": 0.7}, "Cl": {"Vzz_1e21_V_per_m2": -7.68, "asymmetry": 0.55, "Vzz_axis": "at 79° to its shortest bond (to Ag)", "isotope": "35Cl", "quadrupole_coupling_size_MHz": 15.2, "highest_NQR_line_MHz": 7.96}}}, "ground_state": {"method": "r²SCAN+rVV10", "program": "dft", "energy_above_hull_meV_per_atom": 0, "magnetic_order": "none"}, "notes_on_the_results": {"notes": ["By Löwdin's projections, Cl's p orbital along the axis of Vzz holds 1.94 electrons, and the two across it 1.83 each on average. These counts move charge from anions to cations, so they compare only between sites with like neighbours, and to about 0.03 electron. In our tests an imbalance of under 0.2 electron followed the gradient poorly."]}, "run_times": {"this_property": ["r²SCAN+rVV10 single point with electric field gradients (16 atoms, 96 k-points): 11 s on 16 vCPUs (Intel Xeon).", "r²SCAN+rVV10 single point (16 atoms, 96 k-points): 22 s on 16 vCPUs (Intel Xeon).", "Together these used 8.8 vCPU-minutes."]}}